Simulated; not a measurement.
{"formula": "Nb2MnRh5", "space_group": "Pbam", "property": "magnetic ground state among collinear orders", "method": {"name": "r²SCAN", "program": "dft", "known_error": "On metals of V to Ni other than oxides and halides in our tests, it told rightly whether a magnet has a net moment or is an antiferromagnet in 82 of 96, made strong magnets' net moments 14% too large on average, and gave moments to 13 of 22 that have no magnetic order. Its competing phases and elements may have used any of our builds. Put on one zero, their energies agreed within 0.13 meV per atom in nine of ten, but about one magnetic run in fifty ended in another state."}, "notes": ["The moments are spins alone, and a site's is that within a sphere whose radius is about 0.4 of its atom's shortest bond.", "A label such as Rh3 counts that element's sites, in the structure's order.", "Plain r²SCAN's moments in the antiferromagnetic metals that we tested were about right where the measured ones are large, but 1 to 2 μB too high where those are about 2 μB or less. Plain r²SCAN also gives moments, small or large, to many metals that have no magnetic order."], "caution": "Some of these results are doubtful; see the notes after them.", "structure": {"cell": {"a": 5.458, "b": 10.839, "c": 3.958}, "sites": [["Nb", "4g", 0.2045, 0.3641, 0], ["Mn", "2b", 0, 0, 0.5], ["Rh", "2d", 0, 0.5, 0.5], ["Rh", "4g", 0.2183, 0.1161, 0], ["Rh", "4h", 0.0427, 0.7531, 0.5]], "relaxed_in": "r²SCAN", "starting_structure": "a calculated one from the Alexandria database"}, "values": {"magnetic_order": "antiferromagnetic", "kind_of_order_is_decided_in_this_method": true, "net_moment_μB_per_formula_unit": 0.0, "site_moments_μB": {"Mn": [3.79, -3.79], "Rh3": [0.09, -0.09, 0.0]}, "list_of_orders": [{"order": "the ground state's order (spins opposed in all of the Mn–Mn pairs at 3.99 Å, all at 5.45 Å and half at 6.05 Å)", "energy_meV_per_magnetic_atom": -66}, {"order": "spins opposed in none of the Mn–Mn pairs at 3.99 Å, all at 5.45 Å and half at 6.05 Å", "energy_meV_per_magnetic_atom": -51}, {"order": "spins opposed in all of the Mn–Mn pairs at 3.99 Å, none at 5.45 Å and none at 6.05 Å", "energy_meV_per_magnetic_atom": -51}, {"order": "spins opposed in all of the Mn–Mn pairs at 3.99 Å, none at 5.45 Å and all at 6.05 Å", "energy_meV_per_magnetic_atom": -48}, {"order": "parallel spins", "energy_meV_per_magnetic_atom": 0}]}, "ground_state": {"method": "r²SCAN", "program": "dft", "energy_above_hull_meV_per_atom": 0}, "notes_on_the_results": {"notes": ["By their coarse meshes of k-points, the list's energies can be several meV off.", "Spins are opposed in all of the Mn–Mn pairs at 3.96 Å and in all at 5.46 Å. The spins form (101) layers 1.6 Å apart, two up and two down.", "This is the lowest state found from eight collinear starts. The list's distances and energies, per Mn, are from rougher runs with fewer k-points, on the structure relaxed from parallel spins. With the two compared states relaxed and with the full k-points, this state lies 73 meV per Mn below parallel spins. The list leaves out further states, from −47 up."]}}